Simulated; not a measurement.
{"material": "amorphous Hf₀.₈Al₀.₂O₁.₉ on Si", "family": "amorphous insulators on silicon, germanium and other cubic channels", "design": {"channel": "Si", "host": "Hf", "guest": "Al", "share": 0.2, "nitrogen": 0}, "what": "one periodic stack of amorphous Hf₀.₈Al₀.₂O₁.₉ and Si(001), with two interfaces", "formula": "Al8Hf32O92Si88", "method": "A stack is periodic, with two abrupt interfaces on Si(001), and has no native oxide, interlayer, hydrogen or fixed charge. The insulator has just enough extra anions to take the electrons of the faces' cut bonds. The insulator was melted and quenched between the faces by the learned potential PET-MAD, with every mass set to 25 u, under restraints that keep the channel whole, its back bonds free of anions, the anions apart and the film unpolarised. Then r²SCAN relaxed it for up to about eight steps at one k-point, with the channel's inner planes held, and lined up the two sides by the potentials at their atoms. The insulator's edges are medians over 6 cells of the glass alone, which PET-MAD quenched and r²SCAN relaxed. They are from PBE0 with 1/ε∞ of exact exchange, in one snapshot of PET-MAD's zero-point and 300 K vibrations. The channel's edges are HSE06's at r²SCAN's lattice, with the valence edge raised as spin–orbit coupling raises r²SCAN's. The code is our DFT code, but for the channel's lattice and spin–orbit shift and the glass's ε∞, which are VASP's.", "check_against_measurements": {"summary": "This method failed its check, against internal photoemission from one group on 12 channels and photoemission from seven groups on silicon. Between channels, a change in the insulator's conduction edge over the channel's valence edge was 0.68 eV off (root mean square), where 0.5 was allowed and predicting no change gives 0.70. A change of insulator was 0.69 eV off for electrons, against 0.64, and 0.87 for holes, against 0.92. Without silica, both were about twice as far off as predicting no change. Against internal photoemission, the conduction edges of insulators other than silica lay 0.5 eV too low on silicon, on average, and 0.5 eV too high on germanium. Barriers for holes were 0.7 eV too high on average, and Al₂O₃'s and HfO₂'s on silicon 0.9 to 2.3 eV too high. Nine of the alloy channels weren't compared, SiGe among them. The channel's gap, which the barrier for electrons subtracts, is unchecked, as are the density, the permittivity and the bonds.", "properties": {}}, "caveats": ["The potential feels no long-range field, and it sets where the ions near the interface end up, and so the interface's dipole. Melting eight pairs again in r²SCAN moved their mean barriers by up to 0.7 eV, and the standard errors leave that out.", "A stack has a gap if r²SCAN gives it over 0.3 eV at its one k-point. The others are averaged in, and the mean is unsound if they are the majority.", "By our own rule, a cell is partly crystallised if its cations' strongest Bragg peak is over half a perfect crystal's. Glassy ones have 0.15 to 0.4 of it, and some lie between.", "The hybrid's gaps of these glasses can miss those of real films by about 2 eV either way. Silica's is 9.9 eV against a measured 8.9 (Afanas'ev and Stesmans, 2000)."], "against_photoemission": "This very pair wasn't compared. In the check's HfO₂ on Si, the insulator's conduction edge over the channel's valence edge is 0.65 eV below the median of 3 series of measurements (whose values span 0.1 eV), and the barrier for holes is 1.12 eV above the median of 6 series of measurements (whose values span 0.6 eV). In the check's Hf₀.₉Si₀.₁O₂ on Si, the insulator's conduction edge over the channel's valence edge is 0.25 eV below one group's measured value, and the barrier for holes is 0.63 eV above one group's measured value. This design may miss by another amount.", "this_stack": {"electron_barrier_ev": 1.813, "hole_barrier_ev": 3.459, "r2scan_gap_at_one_k_point_ev": 1.153}, "mean_of_all_stacks": {"electron_barrier_ev": 1.448, "hole_barrier_ev": 3.825, "percent_with_a_gap": 100.0}, "partly_crystallised": false, "strongest_bragg_peak_of_the_cations": 0.241, "mean_atom_of_the_channel_faces": {"bonds_to_insulator_anions": 2.0, "bonds_to_insulator_cations": 0.0, "bonds_along_the_face": 0.0, "share_with_under_four_bonds": 0.0}, "largest_force_left_ev_angstrom": 0.106, "quench_ps": 13.8, "structure_from_learned_potential": {"lattice_angstrom": [[10.88, 0.0, 0.0], [0.0, 10.88, 0.0], [0.0, 0.0, 30.399]], "sites_fractional": [["Si", 0.9893, 0.9729, 0.4452], ["Si", 0.2683, 0.2778, 0.4444], ["Si", 0.9808, 0.4872, 0.445], ["Si", 0.277, 0.7608, 0.4433], ["Si", 0.4678, 0.9867, 0.4498], ["Si", 0.8011, 0.2559, 0.4598], ["Si", 0.4902, 0.4698, 0.4527], ["Si", 0.7671, 0.7846, 0.4499], ["Si", 0.1262, 0.3835, 0.4008], ["Si", 0.3688, 0.1253, 0.4021], ["Si", 0.1277, 0.865, 0.4008], ["Si", 0.3921, 0.618, 0.4041], ["Si", 0.6355, 0.3577, 0.4111], ["Si", 0.8827, 0.1224, 0.4045], ["Si", 0.6213, 0.8854, 0.4053], ["Si", 0.8633, 0.628, 0.4047], ["Si", 0.0027, 0.2505, 0.3584], ["Si", 0.2471, 0.999, 0.3574], ["Si", 0.9958, 0.7435, 0.3581], ["Si", 0.2548, 0.506, 0.3578], ["Si", 0.5049, 0.2478, 0.3603], ["Si", 0.7494, 0.0051, 0.3593], ["Si", 0.5057, 0.7527, 0.359], ["Si", 0.7433, 0.4947, 0.3609], ["Si", 0.125, 0.125, 0.3132], ["Si", 0.375, 0.375, 0.3132], ["Si", 0.125, 0.625, 0.3132], ["Si", 0.375, 0.875, 0.3132], ["Si", 0.625, 0.125, 0.3132], ["Si", 0.875, 0.375, 0.3132], ["Si", 0.625, 0.625, 0.3132], ["Si", 0.875, 0.875, 0.3132], ["Si", 0.0, 0.0, 0.2684], ["Si", 0.25, 0.25, 0.2684], ["Si", 0.0, 0.5, 0.2684], ["Si", 0.25, 0.75, 0.2684], ["Si", 0.5, 0.0, 0.2684], ["Si", 0.75, 0.25, 0.2684], ["Si", 0.5, 0.5, 0.2684], ["Si", 0.75, 0.75, 0.2684], ["Si", 0.125, 0.375, 0.2237], ["Si", 0.375, 0.125, 0.2237], ["Si", 0.125, 0.875, 0.2237], ["Si", 0.375, 0.625, 0.2237], ["Si", 0.625, 0.375, 0.2237], ["Si", 0.875, 0.125, 0.2237], ["Si", 0.625, 0.875, 0.2237], ["Si", 0.875, 0.625, 0.2237], ["Si", 0.0, 0.25, 0.1789], ["Si", 0.25, 0.0, 0.1789], ["Si", 0.0, 0.75, 0.1789], ["Si", 0.25, 0.5, 0.1789], ["Si", 0.5, 0.25, 0.1789], ["Si", 0.75, 0.0, 0.1789], ["Si", 0.5, 0.75, 0.1789], ["Si", 0.75, 0.5, 0.1789], ["Si", 0.125, 0.125, 0.1342], ["Si", 0.375, 0.375, 0.1342], ["Si", 0.125, 0.625, 0.1342], ["Si", 0.375, 0.875, 0.1342], ["Si", 0.625, 0.125, 0.1342], ["Si", 0.875, 0.375, 0.1342], ["Si", 0.625, 0.625, 0.1342], ["Si", 0.875, 0.875, 0.1342], ["Si", 0.9993, 0.004, 0.0874], ["Si", 0.2561, 0.2404, 0.0902], ["Si", 0.0006, 0.502, 0.09], ["Si", 0.2472, 0.7476, 0.089], ["Si", 0.5023, 0.0015, 0.0889], ["Si", 0.7437, 0.2545, 0.0877], ["Si", 0.5015, 0.5021, 0.0872], ["Si", 0.7482, 0.7498, 0.0895], ["Si", 0.1277, 0.3672, 0.0504], ["Si", 0.3845, 0.1259, 0.0411], ["Si", 0.1259, 0.8724, 0.0429], ["Si", 0.365, 0.6192, 0.043], ["Si", 0.6267, 0.3825, 0.0383], ["Si", 0.8639, 0.127, 0.0431], ["Si", 0.6264, 0.8768, 0.0445], ["Si", 0.8734, 0.6264, 0.0448], ["Si", 0.9868, 0.2677, 0.0053], ["Si", 0.2883, 0.9628, 0.0023], ["Si", 0.9678, 0.7772, 0.0005], ["Si", 0.2528, 0.4687, 0.0004], ["Si", 0.4783, 0.2809, 0.994], ["Si", 0.7585, 0.9871, 0.9952], ["Si", 0.4932, 0.7518, 0.0039], ["Si", 0.786, 0.4839, 0.9938], ["O", 0.372, 0.378, 0.4607], ["O", 0.7867, 0.767, 0.9029], ["O", 0.3706, 0.8689, 0.4678], ["Hf", 0.3328, 0.4101, 0.7554], ["O", 0.1062, 0.8442, 0.5485], ["O", 0.2414, 0.6914, 0.5828], ["O", 0.4662, 0.3794, 0.7147], ["O", 0.769, 0.4047, 0.5572], ["Hf", 0.3665, 0.8866, 0.9075], ["O", 0.5011, 0.905, 0.6681], ["O", 0.1337, 0.7391, 0.803], ["O", 0.1632, 0.0553, 0.6775], ["Hf", 0.2083, 0.3676, 0.5867], ["O", 0.0503, 0.1999, 0.9634], ["Hf", 0.9549, 0.8819, 0.5861], ["O", 0.5436, 0.2703, 0.5391], ["O", 0.2956, 0.0021, 0.5496], ["O", 0.1528, 0.5058, 0.9624], ["O", 0.8099, 0.7894, 0.7501], ["O", 0.7811, 0.0512, 0.7697], ["O", 0.1518, 0.4856, 0.8076], ["O", 0.5578, 0.9503, 0.5733], ["O", 0.9216, 0.6969, 0.5616], ["O", 0.1952, 0.2043, 0.8744], ["O", 0.259, 0.5625, 0.7308], ["Hf", 0.7953, 0.1097, 0.7113], ["O", 0.2573, 0.963, 0.8536], ["Hf", 0.9484, 0.8066, 0.8864], ["O", 0.0009, 0.9735, 0.9027], ["O", 0.1974, 0.2765, 0.7335], ["O", 0.3789, 0.4713, 0.5802], ["Hf", 0.2206, 0.628, 0.8545], ["O", 0.457, 0.6393, 0.6495], ["O", 0.5213, 0.8084, 0.8982], ["O", 0.6991, 0.7606, 0.4971], ["O", 0.3147, 0.8536, 0.7231], ["O", 0.5046, 0.0518, 0.4948], ["O", 0.933, 0.6326, 0.7902], ["Hf", 0.4518, 0.0155, 0.7199], ["Hf", 0.4569, 0.1189, 0.5561], ["O", 0.0054, 0.4383, 0.7304], ["Al", 0.2293, 0.2019, 0.6832], ["O", 0.006, 0.8475, 0.6476], ["O", 0.7233, 0.2875, 0.6964], ["Al", 0.9717, 0.798, 0.7789], ["O", 0.0402, 0.637, 0.878], ["O", 0.5556, 0.6384, 0.7562], ["O", 0.0113, 0.3943, 0.8843], ["Hf", 0.0904, 0.6532, 0.5384], ["O", 0.0179, 0.2758, 0.8078], ["Hf", 0.8634, 0.4051, 0.6881], ["O", 0.7928, 0.5387, 0.9427], ["O", 0.5724, 0.67, 0.9696], ["Hf", 0.644, 0.0026, 0.6309], ["O", 0.2793, 0.4572, 0.8758], ["Hf", 0.264, 0.8785, 0.7946], ["O", 0.9771, 0.0575, 0.5712], ["O", 0.9092, 0.3885, 0.9841], ["Hf", 0.639, 0.784, 0.5566], ["Hf", 0.9971, 0.5304, 0.9309], ["O", 0.5238, 0.1499, 0.618], ["O", 0.8674, 0.5906, 0.6511], ["Hf", 0.846, 0.7652, 0.6856], ["O", 0.9012, 0.3613, 0.6242], ["Hf", 0.3561, 0.1409, 0.8415], ["O", 0.0616, 0.0274, 0.4863], ["Hf", 0.0924, 0.5826, 0.7563], ["O", 0.2311, 0.7084, 0.4921], ["Al", 0.6142, 0.5848, 0.6425], ["O", 0.2062, 0.2198, 0.4868], ["O", 0.8937, 0.8619, 0.8255], ["Hf", 0.8781, 0.5258, 0.5902], ["Hf", 0.5799, 0.4308, 0.5577], ["O", 0.3666, 0.0425, 0.7819], ["Al", 0.1644, 0.3514, 0.8445], ["O", 0.4385, 0.058, 0.8949], ["O", 0.89, 0.3772, 0.4613], ["O", 0.4913, 0.2664, 0.8606], ["O", 0.3661, 0.7335, 0.8186], ["O", 0.2959, 0.2178, 0.5673], ["Hf", 0.6195, 0.1333, 0.8998], ["O", 0.6084, 0.0994, 0.697], ["O", 0.9434, 0.2218, 0.7135], ["Hf", 0.7061, 0.9075, 0.8027], ["O", 0.7668, 0.8668, 0.596], ["O", 0.7691, 0.2295, 0.8804], ["Hf", 0.5022, 0.7469, 0.708], ["O", 0.7642, 0.5247, 0.722], ["O", 0.5992, 0.4249, 0.6314], ["O", 0.701, 0.0348, 0.9498], ["O", 0.5602, 0.8879, 0.7539], ["O", 0.7694, 0.1344, 0.6164], ["O", 0.6686, 0.6168, 0.5876], ["Hf", 0.137, 0.8918, 0.6982], ["Al", 0.4351, 0.4199, 0.8574], ["Hf", 0.1422, 0.1165, 0.5354], ["O", 0.094, 0.9288, 0.7603], ["O", 0.6527, 0.716, 0.8251], ["O", 0.3614, 0.3745, 0.983], ["O", 0.2433, 0.9992, 0.9517], ["Al", 0.5034, 0.6388, 0.814], ["O", 0.7915, 0.9459, 0.6779], ["Al", 0.0462, 0.2877, 0.751], ["O", 0.4572, 0.7307, 0.5598], ["Hf", 0.755, 0.6013, 0.7798], ["O", 0.0347, 0.5563, 0.4876], ["O", 0.0227, 0.7375, 0.7202], ["Hf", 0.6332, 0.6726, 0.9071], ["Hf", 0.8731, 0.3329, 0.8459], ["O", 0.2016, 0.3196, 0.6459], ["O", 0.2948, 0.294, 0.8099], ["O", 0.5279, 0.5523, 0.872], ["O", 0.5448, 0.5142, 0.4999], ["Hf", 0.5484, 0.275, 0.6714], ["O", 0.3942, 0.8597, 0.9805], ["O", 0.6645, 0.7102, 0.6759], ["Hf", 0.3037, 0.8262, 0.5389], ["O", 0.6447, 0.011, 0.8485], ["O", 0.3858, 0.1653, 0.6896], ["O", 0.2565, 0.7424, 0.9019], ["Al", 0.3811, 0.6246, 0.5981], ["O", 0.7686, 0.4545, 0.8189], ["O", 0.0574, 0.2702, 0.5602], ["Hf", 0.8688, 0.2264, 0.5725], ["O", 0.8842, 0.8742, 0.4626], ["O", 0.871, 0.8873, 0.9885], ["O", 0.9996, 0.7166, 0.9528], ["O", 0.5458, 0.2368, 0.9506], ["O", 0.0684, 0.5087, 0.5788], ["O", 0.4283, 0.4915, 0.8043], ["Hf", 0.1184, 0.0952, 0.9184], ["O", 0.8054, 0.1985, 0.5091]]}, "structure_after_r2scan": {"lattice_angstrom": [[10.88, 0.0, 0.0], [0.0, 10.88, 0.0], [0.0, 0.0, 30.399]], "sites_fractional": [["Si", 0.9913, 0.9723, 0.4442], ["Si", 0.2687, 0.2781, 0.4435], ["Si", 0.981, 0.4881, 0.4443], ["Si", 0.2775, 0.7608, 0.4425], ["Si", 0.4681, 0.987, 0.449], ["Si", 0.8008, 0.2574, 0.4579], ["Si", 0.4898, 0.4689, 0.4515], ["Si", 0.7684, 0.7857, 0.4492], ["Si", 0.1262, 0.3842, 0.4008], ["Si", 0.3689, 0.1255, 0.4018], ["Si", 0.1286, 0.8644, 0.4003], ["Si", 0.3925, 0.6179, 0.404], ["Si", 0.6359, 0.3573, 0.411], ["Si", 0.8842, 0.1225, 0.4043], ["Si", 0.6221, 0.8857, 0.4053], ["Si", 0.8631, 0.6283, 0.4047], ["Si", 0.0031, 0.2511, 0.358], ["Si", 0.2476, 0.9991, 0.357], ["Si", 0.9956, 0.7435, 0.3578], ["Si", 0.2547, 0.5058, 0.3576], ["Si", 0.5051, 0.2482, 0.3599], ["Si", 0.7504, 0.0054, 0.3589], ["Si", 0.5058, 0.7531, 0.3587], ["Si", 0.7437, 0.4945, 0.3606], ["Si", 0.125, 0.125, 0.3132], ["Si", 0.375, 0.375, 0.3132], ["Si", 0.125, 0.625, 0.3132], ["Si", 0.375, 0.875, 0.3132], ["Si", 0.625, 0.125, 0.3132], ["Si", 0.875, 0.375, 0.3132], ["Si", 0.625, 0.625, 0.3132], ["Si", 0.875, 0.875, 0.3132], ["Si", 0.0, 0.0, 0.2684], ["Si", 0.25, 0.25, 0.2684], ["Si", 0.0, 0.5, 0.2684], ["Si", 0.25, 0.75, 0.2684], ["Si", 0.5, 0.0, 0.2684], ["Si", 0.75, 0.25, 0.2684], ["Si", 0.5, 0.5, 0.2684], ["Si", 0.75, 0.75, 0.2684], ["Si", 0.125, 0.375, 0.2237], ["Si", 0.375, 0.125, 0.2237], ["Si", 0.125, 0.875, 0.2237], ["Si", 0.375, 0.625, 0.2237], ["Si", 0.625, 0.375, 0.2237], ["Si", 0.875, 0.125, 0.2237], ["Si", 0.625, 0.875, 0.2237], ["Si", 0.875, 0.625, 0.2237], ["Si", 0.0, 0.25, 0.1789], ["Si", 0.25, 0.0, 0.1789], ["Si", 0.0, 0.75, 0.1789], ["Si", 0.25, 0.5, 0.1789], ["Si", 0.5, 0.25, 0.1789], ["Si", 0.75, 0.0, 0.1789], ["Si", 0.5, 0.75, 0.1789], ["Si", 0.75, 0.5, 0.1789], ["Si", 0.125, 0.125, 0.1342], ["Si", 0.375, 0.375, 0.1342], ["Si", 0.125, 0.625, 0.1342], ["Si", 0.375, 0.875, 0.1342], ["Si", 0.625, 0.125, 0.1342], ["Si", 0.875, 0.375, 0.1342], ["Si", 0.625, 0.625, 0.1342], ["Si", 0.875, 0.875, 0.1342], ["Si", 0.9983, 0.0046, 0.0875], ["Si", 0.2551, 0.2415, 0.0902], ["Si", 0.0002, 0.5022, 0.0901], ["Si", 0.2465, 0.7482, 0.089], ["Si", 0.5013, 0.0025, 0.0889], ["Si", 0.7431, 0.2551, 0.0878], ["Si", 0.5002, 0.5029, 0.0873], ["Si", 0.7472, 0.7508, 0.0895], ["Si", 0.1266, 0.3678, 0.0501], ["Si", 0.3834, 0.1276, 0.0408], ["Si", 0.1241, 0.8731, 0.0427], ["Si", 0.3629, 0.6195, 0.0428], ["Si", 0.6249, 0.3831, 0.0385], ["Si", 0.8623, 0.1272, 0.043], ["Si", 0.6247, 0.8776, 0.0444], ["Si", 0.8733, 0.627, 0.0446], ["Si", 0.9847, 0.2684, 0.0056], ["Si", 0.2855, 0.9655, 0.0024], ["Si", 0.9663, 0.7783, 0.0003], ["Si", 0.2516, 0.4689, 0.0002], ["Si", 0.477, 0.2825, 0.9939], ["Si", 0.7567, 0.9873, 0.9954], ["Si", 0.4904, 0.7534, 0.0043], ["Si", 0.7842, 0.4852, 0.9944], ["O", 0.3717, 0.3781, 0.4606], ["O", 0.7838, 0.7689, 0.9023], ["O", 0.3698, 0.8704, 0.467], ["Hf", 0.3312, 0.4117, 0.7548], ["O", 0.1073, 0.8441, 0.549], ["O", 0.2421, 0.6919, 0.5825], ["O", 0.4647, 0.3783, 0.7145], ["O", 0.7702, 0.4066, 0.556], ["Hf", 0.3622, 0.8896, 0.908], ["O", 0.5008, 0.9058, 0.6678], ["O", 0.1311, 0.7401, 0.8025], ["O", 0.1609, 0.0566, 0.6773], ["Hf", 0.209, 0.3678, 0.5856], ["O", 0.0468, 0.2019, 0.963], ["Hf", 0.9543, 0.8825, 0.585], ["O", 0.5448, 0.2708, 0.5391], ["O", 0.2959, 0.002, 0.5498], ["O", 0.1522, 0.507, 0.9618], ["O", 0.8089, 0.7906, 0.7491], ["O", 0.777, 0.0525, 0.7706], ["O", 0.1504, 0.4862, 0.8063], ["O", 0.5602, 0.9508, 0.5727], ["O", 0.9221, 0.697, 0.5614], ["O", 0.1918, 0.205, 0.8738], ["O", 0.259, 0.5648, 0.7301], ["Hf", 0.7922, 0.1106, 0.7124], ["O", 0.2549, 0.9639, 0.8529], ["Hf", 0.9461, 0.8063, 0.8864], ["O", 0.0001, 0.9731, 0.9025], ["O", 0.1961, 0.2784, 0.7326], ["O", 0.3802, 0.472, 0.5794], ["Hf", 0.2165, 0.6294, 0.8542], ["O", 0.4575, 0.6392, 0.6486], ["O", 0.5156, 0.8099, 0.8976], ["O", 0.7018, 0.7616, 0.4971], ["O", 0.3125, 0.8562, 0.7226], ["O", 0.5038, 0.0517, 0.4944], ["O", 0.9313, 0.6335, 0.7889], ["Hf", 0.4513, 0.0155, 0.7198], ["Hf", 0.4574, 0.119, 0.5554], ["O", 0.0065, 0.4397, 0.7287], ["Al", 0.2284, 0.2026, 0.6825], ["O", 0.0048, 0.8496, 0.6466], ["O", 0.7219, 0.287, 0.6954], ["Al", 0.9688, 0.799, 0.7782], ["O", 0.0369, 0.637, 0.8777], ["O", 0.5546, 0.6384, 0.7557], ["O", 0.0098, 0.3961, 0.8841], ["Hf", 0.0902, 0.6533, 0.538], ["O", 0.0174, 0.2779, 0.8071], ["Hf", 0.862, 0.404, 0.6872], ["O", 0.7896, 0.5389, 0.943], ["O", 0.5678, 0.6746, 0.9686], ["Hf", 0.6442, 0.0029, 0.6303], ["O", 0.2764, 0.4583, 0.8746], ["Hf", 0.2618, 0.8792, 0.794], ["O", 0.9767, 0.0576, 0.57], ["O", 0.9076, 0.3897, 0.9842], ["Hf", 0.64, 0.7838, 0.5561], ["Hf", 0.9942, 0.5311, 0.9317], ["O", 0.5226, 0.1493, 0.6178], ["O", 0.8645, 0.5898, 0.6507], ["Hf", 0.8453, 0.7673, 0.6844], ["O", 0.9, 0.3607, 0.6232], ["Hf", 0.3535, 0.1418, 0.8411], ["O", 0.0631, 0.0257, 0.4858], ["Hf", 0.0908, 0.5844, 0.7551], ["O", 0.231, 0.7094, 0.4915], ["Al", 0.6149, 0.5848, 0.6423], ["O", 0.2062, 0.2193, 0.486], ["O", 0.8908, 0.8608, 0.8251], ["Hf", 0.8784, 0.5256, 0.5897], ["Hf", 0.5806, 0.4317, 0.5564], ["O", 0.3677, 0.0417, 0.782], ["Al", 0.1619, 0.352, 0.8438], ["O", 0.4359, 0.0594, 0.8947], ["O", 0.8904, 0.378, 0.4608], ["O", 0.4894, 0.2667, 0.8598], ["O", 0.3628, 0.733, 0.8173], ["O", 0.2976, 0.2198, 0.5659], ["Hf", 0.6176, 0.1341, 0.8999], ["O", 0.6066, 0.1004, 0.6971], ["O", 0.9403, 0.2229, 0.7139], ["Hf", 0.7035, 0.9072, 0.8031], ["O", 0.7665, 0.8626, 0.5975], ["O", 0.7676, 0.2288, 0.8794], ["Hf", 0.5014, 0.7471, 0.7076], ["O", 0.763, 0.521, 0.7222], ["O", 0.5989, 0.4249, 0.6312], ["O", 0.699, 0.035, 0.9498], ["O", 0.5602, 0.8875, 0.7536], ["O", 0.7673, 0.1335, 0.6131], ["O", 0.6685, 0.6173, 0.5874], ["Hf", 0.1353, 0.8927, 0.6974], ["Al", 0.433, 0.4204, 0.8569], ["Hf", 0.1431, 0.1166, 0.5344], ["O", 0.0893, 0.9287, 0.7594], ["O", 0.6506, 0.7156, 0.8251], ["O", 0.3604, 0.3761, 0.9821], ["O", 0.2392, 0.0035, 0.9519], ["Al", 0.501, 0.6391, 0.8133], ["O", 0.7912, 0.9488, 0.6785], ["Al", 0.0451, 0.2897, 0.7503], ["O", 0.4577, 0.7323, 0.5594], ["Hf", 0.7535, 0.601, 0.7792], ["O", 0.0352, 0.5559, 0.4874], ["O", 0.0212, 0.7376, 0.7188], ["Hf", 0.6292, 0.6754, 0.9063], ["Hf", 0.8728, 0.3328, 0.8456], ["O", 0.2029, 0.3196, 0.6448], ["O", 0.293, 0.2947, 0.8094], ["O", 0.5238, 0.5542, 0.8715], ["O", 0.5448, 0.5139, 0.4989], ["Hf", 0.5468, 0.2751, 0.6707], ["O", 0.3907, 0.862, 0.9809], ["O", 0.6641, 0.7106, 0.676], ["Hf", 0.3035, 0.8269, 0.5382], ["O", 0.6403, 0.0113, 0.8482], ["O", 0.3842, 0.1642, 0.6889], ["O", 0.2517, 0.7463, 0.9007], ["Al", 0.3818, 0.6254, 0.5971], ["O", 0.7693, 0.4558, 0.819], ["O", 0.0582, 0.2704, 0.5594], ["Hf", 0.8691, 0.2271, 0.5706], ["O", 0.8852, 0.875, 0.4622], ["O", 0.8692, 0.8877, 0.988], ["O", 0.9972, 0.7177, 0.9523], ["O", 0.5442, 0.2394, 0.9501], ["O", 0.069, 0.5092, 0.5786], ["O", 0.4288, 0.4904, 0.8035], ["Hf", 0.1142, 0.0974, 0.9182], ["O", 0.8053, 0.1995, 0.5075]]}, "definitions": "The barrier for holes is the channel's valence edge less the insulator's, and that for electrons is the insulator's conduction edge less the channel's. By our own rule, the glass's valence edge passes over one filled level for every 20 anions, which in oxides usually puts it 0.2 to 0.7 eV under the highest, and with nitrogen can put it further. Its conduction edge passes over up to as many empty levels that are spread over fewer than ten atoms.", "run_times": ["r²SCAN and HSE06 on the channel's crystal in our DFT code (8 atoms): 26 s on 16 vCPUs (Intel Xeon).", "melt, quench and vibrations of the glass with PET-MAD, 6 runs (116 atoms): 1,861 to 2,797 s each on 4 vCPUs (AMD EPYC).", "r²SCAN relaxation of the glass in our DFT code, 6 runs (116 atoms): 190 to 754 s each on 16 vCPUs (AMD EPYC, Intel Xeon).", "levels of the glass in our DFT code, once with HSE06 and twice with dielectric-dependent PBE0, 6 runs (116 atoms): 586 to 992 s each on 16 vCPUs (AMD EPYC, Intel Xeon).", "melt and quench of the insulator on the channel with PET-MAD, 10 runs (220 atoms): 647 to 1,498 s each on 16 vCPUs (AMD EPYC, Intel Xeon).", "r²SCAN relaxation of the stack in our DFT code, 10 runs (220 atoms): 122 to 274 s each on 16 vCPUs (AMD EPYC, Intel Xeon)."]}